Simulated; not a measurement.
{"series": "AlN with 2n Mg on cation sites and n Ta on cation sites, in a cell of 48 formula units, as a film at +1% strain", "what_changes": "the number n", "about": "These values are gathered from the members' own records, and the series may have further members that aren't given here. A pair of members is compared in the methods that have both. The methods disagree on it if two put it in opposite orders, each by more than any stated margin, and it's otherwise too close to tell if one is within that margin. Signs are counted likewise. A percentage is null where the mean size is within the margin. Agreement between methods doesn't show that they're right.", "quantities": [{"quantity": "the wurtzite phase's gap, in eV", "methods_and_checks": ["DFT, from structures that the learned potential PET-MAD proposed. Each semilocal functional has its own relaxations, and any other method is a single point on those of r²SCAN+rVV10. A film is a bulk cell, strained from its own composition's stress-free wurtzite phase. The gap counts a defect's level. The nearest checks against measurements follow. The HSE06 gap, against AlScN, AlBN, AlYN and ZnMgO films: 12% off on 13 values (mark 10%); the changes are 39% off; 7 of 8 go the right way. This missed our marks."], "members": [{"member": "n = 0 (Al48N48)", "r²SCAN+rVV10": 4.68, "r²SCAN": 4.69, "PBEsol": 3.91, "LDA": 4.21, "HSE06": 5.41, "G₀W₀@r²SCAN": 6.19}, {"member": "n = 4 (Al36Mg8Ta4N48)", "r²SCAN+rVV10": 2.44, "r²SCAN": 2.45, "PBEsol": 2.1, "LDA": 2.08, "HSE06": 3.27}, {"member": "n = 6 (Al30Mg12Ta6N48)", "r²SCAN+rVV10": 1.97, "r²SCAN": 1.98, "PBEsol": 1.67, "LDA": 1.65, "HSE06": 2.8}], "agreement": {"margin": 0.03, "all methods": {"on_each_member's_sign": {"agree": 3, "disagree": 0}, "on_each_pair's_order": {"agree": 3, "disagree": 0}}, "r²SCAN against r²SCAN+rVV10": {"on_each_member's_sign": {"agree": 3, "disagree": 0}, "on_each_pair's_order": {"agree": 3, "disagree": 0}, "mean_difference": 0.01, "mean_absolute_difference_as_percent_of_the_mean_size": 0.3, "mean_absolute_difference_in_changes_between_members_as_percent_of_their_mean_size": 0.0}, "PBEsol against r²SCAN+rVV10": {"on_each_member's_sign": {"agree": 3, "disagree": 0}, "on_each_pair's_order": {"agree": 3, "disagree": 0}, "mean_difference": -0.47, "mean_absolute_difference_as_percent_of_the_mean_size": 15.5, "mean_absolute_difference_in_changes_between_members_as_percent_of_their_mean_size": 17.3}, "LDA against r²SCAN+rVV10": {"on_each_member's_sign": {"agree": 3, "disagree": 0}, "on_each_pair's_order": {"agree": 3, "disagree": 0}, "mean_difference": -0.383, "mean_absolute_difference_as_percent_of_the_mean_size": 12.7, "mean_absolute_difference_in_changes_between_members_as_percent_of_their_mean_size": 5.5}, "HSE06 against r²SCAN+rVV10": {"on_each_member's_sign": {"agree": 3, "disagree": 0}, "on_each_pair's_order": {"agree": 3, "disagree": 0}, "mean_difference": 0.797, "mean_absolute_difference_as_percent_of_the_mean_size": 26.3, "mean_absolute_difference_in_changes_between_members_as_percent_of_their_mean_size": 3.7}}}, {"quantity": "the barrier to uniform reversal by the layered hexagonal structure, in meV per formula unit", "methods_and_checks": ["DFT, from structures that the learned potential PET-MAD proposed. Each semilocal functional has its own relaxations, and any other method is a single point on those of r²SCAN+rVV10. A film is a bulk cell, strained from its own composition's stress-free wurtzite phase. A barrier is its top over the starting state, so it leaves out the larger climb from any lower structure on the way. Barriers have no measured values. The nearest checks against measurements follow, for r²SCAN+rVV10. The steepest slope of a uniform reversal's energy against its polarisation, in stress-free cells, against alloy films' coercive fields: 4.0 times as large on 9 values (mark 50%). This missed our marks. In clamped AlScN it's 6 times. Films switch by nuclei and moving walls. That slope's relative changes, against those of coercive fields: the changes are 39% off; 12 of 14 go the right way. This met our marks."], "members": [{"member": "n = 0 (Al48N48)", "r²SCAN+rVV10": 356.3, "r²SCAN": 363.1, "PBEsol": 321.0, "LDA": 325.9, "HSE06": 353.6, "RPA@r²SCAN": 359.3}, {"member": "n = 4 (Al36Mg8Ta4N48)", "r²SCAN+rVV10": 246.3, "r²SCAN": 255.2, "PBEsol": 214.4, "LDA": 211.1, "HSE06": 248.4}, {"member": "n = 6 (Al30Mg12Ta6N48)", "r²SCAN+rVV10": 161.3, "r²SCAN": 171.5, "PBEsol": 133.8, "LDA": 125.8, "HSE06": 165.4}], "agreement": {"margin": 2.0, "all methods": {"on_each_member's_sign": {"agree": 3, "disagree": 0}, "on_each_pair's_order": {"agree": 3, "disagree": 0}}, "r²SCAN against r²SCAN+rVV10": {"on_each_member's_sign": {"agree": 3, "disagree": 0}, "on_each_pair's_order": {"agree": 3, "disagree": 0}, "mean_difference": 8.63, "mean_absolute_difference_as_percent_of_the_mean_size": 3.4, "mean_absolute_difference_in_changes_between_members_as_percent_of_their_mean_size": 1.7}, "PBEsol against r²SCAN+rVV10": {"on_each_member's_sign": {"agree": 3, "disagree": 0}, "on_each_pair's_order": {"agree": 3, "disagree": 0}, "mean_difference": -31.6, "mean_absolute_difference_as_percent_of_the_mean_size": 12.4, "mean_absolute_difference_in_changes_between_members_as_percent_of_their_mean_size": 4.0}, "LDA against r²SCAN+rVV10": {"on_each_member's_sign": {"agree": 3, "disagree": 0}, "on_each_pair's_order": {"agree": 3, "disagree": 0}, "mean_difference": -33.7, "mean_absolute_difference_as_percent_of_the_mean_size": 13.2, "mean_absolute_difference_in_changes_between_members_as_percent_of_their_mean_size": 2.6}, "HSE06 against r²SCAN+rVV10": {"on_each_member's_sign": {"agree": 3, "disagree": 0}, "on_each_pair's_order": {"agree": 3, "disagree": 0}, "mean_difference": 1.17, "mean_absolute_difference_as_percent_of_the_mean_size": 1.2, "mean_absolute_difference_in_changes_between_members_as_percent_of_their_mean_size": 3.5}}}, {"quantity": "the barrier on the lowest free path found, in meV per formula unit", "methods_and_checks": ["DFT, from structures that the learned potential PET-MAD proposed. Each semilocal functional has its own relaxations, and any other method is a single point on those of r²SCAN+rVV10. A film is a bulk cell, strained from its own composition's stress-free wurtzite phase. A barrier is its top over the starting state, so it leaves out the larger climb from any lower structure on the way. On a free path the rows of atoms needn't reverse in step, so its barrier depends on the cell's size. The main method is r²SCAN+rVV10. The other methods have only the saddle that is highest in the main one. Barriers have no measured values. The nearest checks against measurements follow, for r²SCAN+rVV10. The steepest slope of a uniform reversal's energy against its polarisation, in stress-free cells, against alloy films' coercive fields: 4.0 times as large on 9 values (mark 50%). This missed our marks. In clamped AlScN it's 6 times. Films switch by nuclei and moving walls. That slope's relative changes, against those of coercive fields: the changes are 39% off; 12 of 14 go the right way. This met our marks."], "members": [{"member": "n = 0 (Al48N48)", "r²SCAN+rVV10": 91.8, "r²SCAN": 88.4, "PBEsol": 89.2, "LDA": 92.5, "HSE06": 89.1}, {"member": "n = 4 (Al36Mg8Ta4N48)", "r²SCAN+rVV10": 77.5, "r²SCAN": 74.9, "PBEsol": 74.8, "LDA": 77.2, "HSE06": 75.3}, {"member": "n = 6 (Al30Mg12Ta6N48)", "r²SCAN+rVV10": 60.4, "r²SCAN": 57.0, "PBEsol": 58.1, "LDA": 61.2, "HSE06": 56.9}], "agreement": {"margin": 2.0, "all methods": {"on_each_member's_sign": {"agree": 3, "disagree": 0}, "on_each_pair's_order": {"agree": 3, "disagree": 0}}, "r²SCAN against r²SCAN+rVV10": {"on_each_member's_sign": {"agree": 3, "disagree": 0}, "on_each_pair's_order": {"agree": 3, "disagree": 0}, "mean_difference": -3.13, "mean_absolute_difference_as_percent_of_the_mean_size": 4.1, "mean_absolute_difference_in_changes_between_members_as_percent_of_their_mean_size": 2.5}, "PBEsol against r²SCAN+rVV10": {"on_each_member's_sign": {"agree": 3, "disagree": 0}, "on_each_pair's_order": {"agree": 3, "disagree": 0}, "mean_difference": -2.53, "mean_absolute_difference_as_percent_of_the_mean_size": 3.3, "mean_absolute_difference_in_changes_between_members_as_percent_of_their_mean_size": 1.3}, "LDA against r²SCAN+rVV10": {"on_each_member's_sign": {"agree": 3, "disagree": 0}, "on_each_pair's_order": {"agree": 3, "disagree": 0}, "mean_difference": 0.4, "mean_absolute_difference_as_percent_of_the_mean_size": 0.8, "mean_absolute_difference_in_changes_between_members_as_percent_of_their_mean_size": 3.5}, "HSE06 against r²SCAN+rVV10": {"on_each_member's_sign": {"agree": 3, "disagree": 0}, "on_each_pair's_order": {"agree": 3, "disagree": 0}, "mean_difference": -2.8, "mean_absolute_difference_as_percent_of_the_mean_size": 3.7, "mean_absolute_difference_in_changes_between_members_as_percent_of_their_mean_size": 4.1}}}, {"quantity": "the polarisation that reverses by the layered hexagonal structure, in μC/cm²", "methods_and_checks": ["DFT, from structures that the learned potential PET-MAD proposed. Each semilocal functional has its own relaxations, and any other method is a single point on those of r²SCAN+rVV10. A film is a bulk cell, strained from its own composition's stress-free wurtzite phase. The nearest checks against measurements follow, for r²SCAN+rVV10. The polarisation, against the remanent one of AlScN, AlBN, AlYN, AlGdN, GaScN and ZnMgO films: 7% off on 15 values (mark 10%); the changes are 37% off; 6 of 6 go the right way. This met our marks."], "members": [{"member": "n = 0 (Al48N48)", "r²SCAN+rVV10": 130.3, "r²SCAN": 130.0, "PBEsol": 128.9, "LDA": 131.0}, {"member": "n = 4 (Al36Mg8Ta4N48)", "r²SCAN+rVV10": 122.0, "r²SCAN": 122.1, "PBEsol": 120.6, "LDA": 122.0}, {"member": "n = 6 (Al30Mg12Ta6N48)", "r²SCAN+rVV10": 116.5, "r²SCAN": 116.9, "PBEsol": 114.8, "LDA": 115.5}], "agreement": {"margin": 0.3, "all methods": {"on_each_member's_sign": {"agree": 3, "disagree": 0}, "on_each_pair's_order": {"agree": 3, "disagree": 0}}, "r²SCAN against r²SCAN+rVV10": {"on_each_member's_sign": {"agree": 3, "disagree": 0}, "on_each_pair's_order": {"agree": 3, "disagree": 0}, "mean_difference": 0.0667, "mean_absolute_difference_as_percent_of_the_mean_size": 0.2, "mean_absolute_difference_in_changes_between_members_as_percent_of_their_mean_size": 5.1}, "PBEsol against r²SCAN+rVV10": {"on_each_member's_sign": {"agree": 3, "disagree": 0}, "on_each_pair's_order": {"agree": 3, "disagree": 0}, "mean_difference": -1.5, "mean_absolute_difference_as_percent_of_the_mean_size": 1.2, "mean_absolute_difference_in_changes_between_members_as_percent_of_their_mean_size": 2.2}, "LDA against r²SCAN+rVV10": {"on_each_member's_sign": {"agree": 3, "disagree": 0}, "on_each_pair's_order": {"agree": 3, "disagree": 0}, "mean_difference": -0.1, "mean_absolute_difference_as_percent_of_the_mean_size": 0.5, "mean_absolute_difference_in_changes_between_members_as_percent_of_their_mean_size": 12.3}}}]}